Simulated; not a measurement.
{"subject": "A step of wet etching: the Zr–O bond of Zr(OH)₃–OZr(OH)₃, attacked in water by water, with 2 further water molecules", "context": "The cluster is a free molecule that stands for one site of ZrO₂, with no lattice to hold it. A metal starts with at most four neighbours here, fewer than it has in many solids, and so may react far more easily than its film. Its levels include its uptake of water, which is taken to be fast, so they aren't like for like with a nonmetal's. It can take up only the case's own few waters, which it shares with any second metal, so it may still have too few. The etchant is met in rinses and every aqueous bath. Clusters and etchants are crossed systematically, so this needn't be a workable etch, and one step's rate isn't a film's etch rate.", "cluster_smiles": "[OH][Zr]([OH])([OH])[O:2][Zr:1]([OH])([OH])[OH]", "etchant_smiles": "[OH2:3]", "numbered_atoms": "1 is the centre, 2 leaves it, and 3 or an atom like it attacks. Protons on N, O, S and halogens are free to move, so the names are of the starting forms.", "total_charge": 0, "method": {"search": "A learned potential (OrbMol-v2), with a correction for the solvent that we fitted to DFT, searched at random for the complexes, intermediates and saddles, with protons passing directly or by way of the other molecules. It kept only paths on which the named etchant breaks the named bond, though a water may bind the centre too, and which leave the cluster's other bonds whole. So an attack by another of the molecules, on another bond or on a capping group may be faster. It also left out structures with a further bridge to a metal, which can be much lower. Most of that search ran on a quicker network that we taught to copy the potential, which then refined the lowest. A second search tried more of the waters on each metal, and other ways of sharing them and their protons, at the minima and saddles of the likelier paths, and a third did so again at those that then seemed to decide the barrier. DFT converged those that seemed clearly lower, and ωB97M-V chose among them. B3LYP-D4 binds each of a metal's ligands about 10 kJ/mol more weakly than ωB97M-V. That, and its liking for H₃O⁺, were then allowed for in choosing those forms, the paths and the side wells. All structures are closed shells, so no path by way of radicals, or of the solid's own electrons and holes, was searched.", "structures_and_vibrations": "B3LYP-D4 in PySCF, in a C-PCM continuum of water with SMD's radii (but at least 2 Å for metals), then converged the lowest candidates, followed each saddle downhill to both its ends by relaxations in short steps, and gave the vibrations, by differences of its forces. Its basis is def2-SVP on H to F, and def2-TZVP on heavier atoms without the main groups' f functions, with diffuse functions on N, chalcogens and halogens. Every structure, vibration and energy here is from DFT or beyond. ", "energies": "Final energies are single points by PySCF, in the def2-TZVPD basis with density fitting, in SMD's continuum of water at 25 °C, with SMD18's radii for Br and I and at least 2 Å for each metal. Elements past Kr have def2's scalar-relativistic core potentials, and there is no other relativity, no spin–orbit coupling and no counterpoise correction. The second continuum is C-PCM, with 1.2 times the van der Waals radii (1.32 Å for H, and at least 2.4 Å for metals) and no surface tensions. The values in a vacuum are on the same structures. There most ions with two or more negative charges don't bind their last electrons, which only the basis holds in. CCSD(T) is a composite estimate of its basis limit in a vacuum, with ωB97M-V's solvation energy added: Hartree–Fock in quadruple zeta, MP2's correlation extrapolated from triple and quadruple zeta (both by PySCF), and Psi4's DLPNO-CCSD(T) less its local MP2 in triple zeta, with its normal cut-offs, but for a tight one on pairs and looser ones on triples. The bases are jun-cc-pV(n+d)Z for H, B to F and Al to Cl, cc-pwCVnZ for the d block, and aug-cc-pwCVnZ less its highest diffuse shell for the heavier p block, with core potentials from Cu on. The d block's outer cores and the heavier p block's d shells are correlated, and other cores are frozen. On 14 small reactions of ours, the local approximation was 0.014 eV (0.6% of their mean size) from canonical CCSD(T) on average, and at most 0.04 eV (3%), and bound every complex a little too weakly.", "charges_and_bond_orders": "Charges, Wiberg's bond orders (both in intrinsic atomic orbitals) and frontier levels are ωB97M-V's in SMD. Atoms are numbered by their lines in that point's own structure, and angles are in degrees.", "free_energies": "A free energy adds to each method's energy the zero-point and thermal terms of a rigid rotor and harmonic oscillator, with Grimme's free-rotor entropy for soft modes, at 1 mol/L. Each state is the lowest arrangement that was found for it, with no symmetry number or entropy of conformers, so values are for one bond. Changes of conformer and of hydrogen bonds, the moves of protons away from an intermediate's centre or within the reactants' and products' complexes, and a metal's uptake of water are all taken to be fast.", "barriers_and_rates": "The barrier is the largest rise in free energy along the path, from the separate reactants, their complex, or any intermediate that is reached before that rise's top. B3LYP-D4, with estimated thermal terms, judges which minima off the path are so reached. But where such a minimum seemed deep enough to raise the barrier, and its way in lay within about 30 kJ/mol of that top, ωB97M-V at 25 °C settles it for all methods. Every method's barrier is along the path that is lowest by ωB97M-V, which needn't be its own lowest. Rates are Eyring's, with no tunnelling or recrossing. The continuum is that of pure water at 25 °C at every temperature, which is a rough stand-in for a hot or concentrated bath, and its own entropy is counted in the energy. Bringing molecules together costs a gas's entropy here, so a barrier from the separate reactants probably grows too fast with temperature, by roughly 15 kJ/mol in 100 K, and these rates give no reliable activation energy."}, "known_errors": "These calculations missed their check against measurements, in every method. On 31 measured rates of molecules in water, ωB97M-V's barriers are 13 kJ/mol (17%) off on average, which is over a hundredfold in rate. It orders 49 of 53 clearly different pairs of molecules' rates rightly, but its differences are about as far off as the measured ones are large. Against 19 etch rates of Si, Ge and their compounds, each taken as one site's barrier, it's 27 kJ/mol (30%) off, and orders only 16 of 21 clear pairs rightly, so it doesn't predict selectivities. Its 22 activation energies are 30 kJ/mol (51%) too low on average. No molecule tested an oxidation, fluoride's attack on Si, or any bond of Si or Ge but Si–O, and nothing tested HfO₂, ZrO₂, a low-k film or any III–V compound but AlN. For metals, ωB97M-V's barriers are 15 kJ/mol (29%) too low on average for eight exchanges on dissolved Al and Ga. Against nine etch rates of metals' oxides they are 44 (54%) too low, and order only 8 of 14 clear pairs rightly. In our own tests, three new searches in place of the one, with an earlier and less thorough way of following them up, moved 102 barriers by 4 kJ/mol (6%) on average, 13 of them by over 10, and by at most 26. Converging and vibrating the structures again in a triple-zeta basis on every atom moved 21 smaller cases' barriers by 1.2 kJ/mol (1.4%) on average, and by at most 4. The forces leave out the grid's response. Adding it, on a finer grid, moved 34 structures' free energies by 0.3 kJ/mol on average (0.4% of a typical barrier), and by at most 3.", "separate_reactants": {"about": "The zero of every level is the cluster alone at 1 mol/L, and the etchant together with its waters at 18.4 mol/L, which is pure water's 55.3 shared among such clusters, each in the continuum. Its metal has taken up no more water there, so the other levels include any that it then binds.", "cluster": {"centre": "Zr6", "centre's_charge": 1.84, "centre's_neighbours": [{"atoms": "Zr6–O5", "group": "O(Zr), which leaves", "length_ang": 1.965, "bond_order": 0.93, "charge": -0.84, "hydrogen_bonds_accepted": 0}, {"atoms": "Zr6–O7", "group": "OH", "length_ang": 2.01, "bond_order": 0.8, "charge": -0.86, "hydrogen_bonds_accepted": 1, "angle_from_the_leaving_atom": 103}, {"atoms": "Zr6–O8", "group": "OH", "length_ang": 1.994, "bond_order": 0.86, "charge": -0.87, "hydrogen_bonds_accepted": 0, "angle_from_the_leaving_atom": 111}, {"atoms": "Zr6–O9", "group": "OH", "length_ang": 1.986, "bond_order": 0.89, "charge": -0.86, "hydrogen_bonds_accepted": 0, "angle_from_the_leaving_atom": 114}], "highest_filled_eV": -10.892, "lowest_empty_eV": 0.507}, "etchant_with_its_waters": {"molecules": "3 H₂O", "highest_filled_eV": -11.383}}, "mechanism": "hydrolysis, in which the metal's uptake of water isn't counted as a step of its own", "lowest_path_found": [{"point": "the reactants' complex", "molecules": "Zr₂H₁₂O₁₀", "free_energy_at_25_C_kJ_per_mol": {"ωB97M-V": -64.2, "PBE0-D3(BJ)": -43.4, "r²SCAN-D4": -61.0, "LC-ωPBE-D3(BJ)": -60.4, "ωB97M-V in C-PCM": -104.1}, "energy_without_thermal_terms_by_ωB97M-V_kJ_per_mol": -125.7, "centre": "Zr6", "centre's_charge": 1.72, "centre's_neighbours": [{"atoms": "Zr6–O5", "group": "OH(Zr), which leaves", "length_ang": 2.178, "bond_order": 0.46, "charge": -0.83, "hydrogen_bonds_accepted": 0}, {"atoms": "Zr6–O7", "group": "OH", "length_ang": 2.001, "bond_order": 0.87, "charge": -0.86, "hydrogen_bonds_accepted": 0, "angle_from_the_leaving_atom": 97}, {"atoms": "Zr6–O8", "group": "OH", "length_ang": 2.003, "bond_order": 0.86, "charge": -0.86, "hydrogen_bonds_accepted": 0, "angle_from_the_leaving_atom": 93}, {"atoms": "Zr6–O9", "group": "OH", "length_ang": 2.02, "bond_order": 0.82, "charge": -0.88, "hydrogen_bonds_accepted": 0, "angle_from_the_leaving_atom": 156}, {"atoms": "Zr6–O11", "group": "OH₂", "length_ang": 2.295, "bond_order": 0.32, "charge": -0.73, "hydrogen_bonds_accepted": 0, "angle_from_the_leaving_atom": 78}, {"atoms": "Zr6–O12", "group": "OH₂", "length_ang": 2.308, "bond_order": 0.31, "charge": -0.73, "hydrogen_bonds_accepted": 0, "angle_from_the_leaving_atom": 80}], "imaginary_modes_counted_as_real_per_cm": ["35i"]}, {"point": "saddle 1", "what": "Between the two ends of its descents, Zr6–O5 breaks.", "unstable_mode_per_cm": "71i", "that_mode_mostly_changes": ["O5–Zr6"], "free_energy_at_25_C_kJ_per_mol": {"ωB97M-V": -13.4, "PBE0-D3(BJ)": -1.0, "r²SCAN-D4": -16.2, "LC-ωPBE-D3(BJ)": -11.9, "ωB97M-V in C-PCM": -28.9}, "energy_without_thermal_terms_by_ωB97M-V_kJ_per_mol": -74.1, "note": "By ωB97M-V, with the thermal terms, it lies under a neighbouring minimum, and so is no barrier from that side.", "centre": "Zr6", "centre's_charge": 1.77, "centre's_neighbours": [{"atoms": "Zr6–O5", "group": "OH(Zr), which leaves", "length_ang": 3.42, "bond_order": 0.03, "charge": -0.87, "hydrogen_bonds_accepted": 0}, {"atoms": "Zr6–O7", "group": "OH", "length_ang": 2.003, "bond_order": 0.86, "charge": -0.86, "hydrogen_bonds_accepted": 0, "angle_from_the_leaving_atom": 77}, {"atoms": "Zr6–O8", "group": "OH", "length_ang": 2.073, "bond_order": 0.65, "charge": -0.86, "hydrogen_bonds_accepted": 1, "angle_from_the_leaving_atom": 71}, {"atoms": "Zr6–O9", "group": "OH", "length_ang": 2.005, "bond_order": 0.84, "charge": -0.86, "hydrogen_bonds_accepted": 0, "angle_from_the_leaving_atom": 68}, {"atoms": "Zr6–O11", "group": "OH₂", "length_ang": 2.299, "bond_order": 0.32, "charge": -0.74, "hydrogen_bonds_accepted": 0, "angle_from_the_leaving_atom": 92}, {"atoms": "Zr6–O12", "group": "OH", "length_ang": 1.996, "bond_order": 0.88, "charge": -0.86, "hydrogen_bonds_accepted": 0, "angle_from_the_leaving_atom": 175}]}, {"point": "the products' complex", "molecules": "2 ZrH₆O₅", "free_energy_at_25_C_kJ_per_mol": {"ωB97M-V": -13.4, "PBE0-D3(BJ)": -4.4, "r²SCAN-D4": -16.6, "LC-ωPBE-D3(BJ)": -11.9, "ωB97M-V in C-PCM": -39.7}, "energy_without_thermal_terms_by_ωB97M-V_kJ_per_mol": -77.7, "centre": "Zr6", "centre's_charge": 1.78, "centre's_neighbours": [{"atoms": "Zr6–O5", "group": "OH(Zr), which leaves", "length_ang": 3.887, "bond_order": 0, "charge": -0.88, "hydrogen_bonds_accepted": 0}, {"atoms": "Zr6–O7", "group": "OH", "length_ang": 2.027, "bond_order": 0.75, "charge": -0.86, "hydrogen_bonds_accepted": 1}, {"atoms": "Zr6–O8", "group": "OH", "length_ang": 2.009, "bond_order": 0.84, "charge": -0.88, "hydrogen_bonds_accepted": 0}, {"atoms": "Zr6–O9", "group": "OH", "length_ang": 2.053, "bond_order": 0.69, "charge": -0.85, "hydrogen_bonds_accepted": 1}, {"atoms": "Zr6–O11", "group": "OH₂", "length_ang": 2.291, "bond_order": 0.32, "charge": -0.73, "hydrogen_bonds_accepted": 0}, {"atoms": "Zr6–O12", "group": "OH", "length_ang": 1.959, "bond_order": 0.98, "charge": -0.81, "hydrogen_bonds_accepted": 0}]}], "barrier": {"at_25_C_kJ_per_mol": {"ωB97M-V": 50.7, "PBE0-D3(BJ)": 42.4, "r²SCAN-D4": 44.8, "LC-ωPBE-D3(BJ)": 48.5, "ωB97M-V in C-PCM": 75.1}, "range_over_the_methods_kJ_per_mol": 32.7, "that_range_as_percent_of_ωB97M-V's_barrier": 64, "by_ωB97M-V_it_runs": "from the reactants' complex to the products' complex", "its_parts_by_ωB97M-V_kJ_per_mol": {"energy_in_a_vacuum": 51.4, "the_continuum": -3.4, "zero_point_energy": 0.8, "thermal_enthalpy": -2.3, "minus_T_times_entropy": 4.2}, "the_same_rise_by_the_structures'_B3LYP-D4_kJ_per_mol": 42.9}, "rates": [{"celsius": 25, "barrier_by_ωB97M-V_kJ_per_mol": 50.7, "log10_of_the_rate_per_second_in_pure_water": {"ωB97M-V": 3.9, "PBE0-D3(BJ)": 5.4, "r²SCAN-D4": 4.9, "LC-ωPBE-D3(BJ)": 4.3, "ωB97M-V in C-PCM": -0.4}}, {"celsius": 80, "barrier_by_ωB97M-V_kJ_per_mol": 51.5, "log10_of_the_rate_per_second_in_pure_water": {"ωB97M-V": 5.2, "PBE0-D3(BJ)": 6.5, "r²SCAN-D4": 6.1, "LC-ωPBE-D3(BJ)": 5.6, "ωB97M-V in C-PCM": 1.6}}, {"celsius": 160, "barrier_by_ωB97M-V_kJ_per_mol": 52.8, "log10_of_the_rate_per_second_in_pure_water": {"ωB97M-V": 6.6, "PBE0-D3(BJ)": 7.6, "r²SCAN-D4": 7.3, "LC-ωPBE-D3(BJ)": 6.9, "ωB97M-V in C-PCM": 3.6}}], "net_reaction": {"about": "That bond's reaction with the neutral reagent, between separate molecules in the continuum with no explicit water, each at 1 mol/L but for water, which is pure. Against eight measured equilibria, ωB97M-V's net reactions are 28 kJ/mol (109%) too favourable for the four in which HF replaces a borate's OH, and 6 (47%) off on average for the rest.", "smiles": "O + [OH][Zr]([OH])([OH])[O][Zr]([OH])([OH])[OH] >> [OH][Zr]([OH])([OH])[OH] + [OH][Zr]([OH])([OH])[OH]", "free_energy_at_25_C_kJ_per_mol": {"ωB97M-V": 3.5, "PBE0-D3(BJ)": 7.0, "r²SCAN-D4": 6.9, "LC-ωPBE-D3(BJ)": 4.0, "CCSD(T)": 14.0, "ωB97M-V in C-PCM": -0.5}, "energy_without_thermal_terms_by_ωB97M-V_kJ_per_mol": 39.0}, "starts_in_the_search": 10950, "doubts": ["Some of these results are doubtful; see the notes after them."], "series": ["M(OH)₃–OM(OH)₃, in which what changes is the element M", "Zr(OH)₃–OZr(OH)₃ with each etchant"], "structures_ang": {"the separate cluster": ["O -2.193 0.197 0.410", "Zr -0.830 1.626 0.613", "O -0.705 2.315 2.484", "O -1.152 3.175 -0.607", "O 0.803 0.642 0.095", "Zr 1.154 -1.198 -0.498", "O -0.678 -2.026 -0.481", "O 2.355 -2.143 0.782", "O 2.017 -1.304 -2.283", "H -1.859 -0.671 0.086", "H -0.730 1.782 3.292", "H -1.416 3.128 -1.537", "H -1.011 -2.685 -1.108", "H 2.250 -2.194 1.743", "H 1.997 -0.644 -2.992"], "the reactants' complex": ["O 0.467 1.976 1.203", "Zr -0.841 0.563 1.925", "O -2.342 -0.061 0.665", "O -0.326 -0.543 3.532", "O 0.383 -0.808 0.710", "Zr 0.973 -1.085 -1.368", "O 0.303 -2.961 -1.561", "O 2.851 -1.572 -0.870", "O 1.193 -0.584 -3.313", "O -1.955 1.832 2.938", "O 1.392 1.150 -1.064", "O -1.200 -0.359 -1.649", "H 0.287 2.918 1.339", "H -3.204 0.378 0.698", "H 0.213 -1.346 3.488", "H -0.563 -3.316 -1.802", "H 3.652 -1.047 -0.740", "H 1.196 0.284 -3.736", "H 1.046 1.567 -0.207", "H -2.520 2.495 3.347", "H 1.206 1.769 -1.786", "H 0.857 -1.455 1.256", "H -1.340 0.422 -2.205", "H -1.730 -0.215 -0.799"], "saddle 1": ["O 1.186 2.712 -2.562", "Zr 1.110 0.988 -1.526", "O -0.473 2.092 -0.302", "O 2.520 -0.022 -2.437", "O -0.470 -0.185 -1.950", "Zr -1.116 -1.407 1.178", "O -2.536 -2.259 0.051", "O -1.993 0.463 0.996", "O 0.488 -2.284 0.355", "O 2.038 0.912 0.318", "O 0.471 -0.048 2.137", "O -1.452 -2.269 2.947", "H 1.924 2.897 -3.162", "H -0.196 2.820 0.274", "H 3.255 -0.562 -2.744", "H -3.422 -1.981 -0.216", "H -2.890 0.489 0.631", "H 1.207 -1.863 -0.137", "H 1.124 0.348 1.464", "H 2.926 0.529 0.366", "H 0.129 0.698 2.653", "H -0.399 -1.150 -1.895", "H -2.334 -2.413 3.319", "H -1.096 1.495 0.241"], "the products' complex": ["O -1.655 -3.608 -0.680", "Zr -1.623 -1.615 -0.320", "O -3.609 -1.364 -0.237", "O 0.624 -2.037 -0.159", "O -1.193 -0.438 -1.861", "Zr 1.515 1.850 -0.266", "O -0.397 2.053 -0.908", "O 2.375 3.128 1.023", "O 2.277 -0.055 -0.324", "O -1.291 -0.827 1.556", "O 0.487 1.069 1.627", "O 2.406 2.500 -1.885", "H -2.492 -4.094 -0.675", "H -4.298 -1.717 0.342", "H 0.928 -2.625 0.549", "H -1.118 2.243 -0.289", "H 2.092 3.219 1.944", "H 2.955 -0.259 -0.985", "H -0.208 0.328 1.606", "H -2.059 -0.581 2.093", "H 1.046 0.904 2.402", "H -0.907 0.481 -1.637", "H 1.285 -1.267 -0.208", "H 2.857 2.712 -2.708"]}, "notes_on_the_results": {"doubts": ["The highest point of the climb is the products' complex, and no saddle, so the barrier is only a rough one."]}, "run_times": ["search by a learned potential (OrbMol-v2) plus a model of solvation (24 atoms): 719 s on 32 vCPUs (AMD EPYC).", "convergence of saddles, with the descents to their ends, by B3LYP-D4 in C-PCM water, in PySCF (24 atoms): 1,174 s on 8 vCPUs (Intel Xeon).", "relaxation of the lowest candidates by B3LYP-D4 in C-PCM water, in PySCF, 3 runs (15 to 24 atoms): 233 to 723 s each on 8 vCPUs (AMD EPYC, Intel Xeon).", "search by a learned potential (OrbMol-v2) plus a model of solvation, 5 runs (9 to 24 atoms): 87 to 797 s each on 16 vCPUs (AMD EPYC, Intel Xeon).", "vibrations by B3LYP-D4 in C-PCM water, in PySCF, 4 runs (15 to 24 atoms): 340 to 1,271 s each on 16 vCPUs (AMD EPYC, Intel Xeon).", "def2-TZVPD single points in PySCF, in four functionals in SMD water, and in ωB97M-V also in C-PCM and a vacuum, 7 runs (3 to 24 atoms): 18 to 1,246 s each on 4 vCPUs (AMD EPYC).", "relaxation of the lowest candidates by B3LYP-D4 in C-PCM water, in PySCF, 3 runs (3 to 9 atoms): 17 to 136 s each on 4 vCPUs (AMD EPYC).", "vibrations by B3LYP-D4 in C-PCM water, in PySCF, 3 runs (3 to 9 atoms): 7 to 128 s each on 4 vCPUs (AMD EPYC, Intel Xeon).", "search by a learned potential (OrbMol-v2) plus a model of solvation, 2 runs (3 to 9 atoms): 10 to 228 s each on 4 vCPUs (AMD EPYC)."]}